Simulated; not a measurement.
{"material": "amorphous Hf₈₀Ta₁₅Zr₅ oxide", "nominal_atomic_percent": {"Hf": 26.02, "O": 67.48, "Ta": 4.88, "Zr": 1.63}, "how_its_cells_were_made": "The learned potential PET-MAD-S 1.6 cooled 6 melts of about 100 atoms (starting temperature 4000 to 4500 K) at 87 to 99 K/ps, with its pressure corrected to DFT's, to 45% of their starting temperature, and then to 300 K in a few ps. VASP, in r²SCAN+rVV10 without spin, then relaxed each glass's atoms and volume at 0 K. Springs kept the hot anions from pairing. So fast a quench leaves more disorder than a real glass has, and the composition may really crystallise or unmix.", "cell": "Number 6 of 6. One cell's values scatter about the glass's.", "atoms_in_the_cell": {"Hf": 26, "O": 69, "Ta": 6, "Zr": 1}, "structure": {"method": "A learned potential's quench, last relaxed in r²SCAN+rVV10 by our DFT code.", "cubic_cell_side_angstrom": 10.787, "positions_angstrom": {"Hf": [[0.11, 5.52, 1.1], [3.42, 2.75, 7.05], [8.46, 10.57, 2.92], [3.33, 0.25, 1.82], [8.22, 4.74, 5.96], [3.97, 0.88, 4.69], [9.05, 8.45, 0.12], [2.79, 8.3, 4.46], [0.27, 8.4, 2.66], [8.11, 8.49, 5.16], [2.6, 7.13, 7.7], [5.42, 5.68, 0.73], [3.06, 3.78, 0.17], [0.7, 2.52, 3.18], [1.34, 10.17, 6.8], [5.61, 3.33, 3.42], [10.67, 0.62, 10.78], [1.09, 4.72, 5.69], [2.8, 7.92, 0.62], [10.23, 6.79, 7.6], [9.43, 1.45, 5.56], [2.88, 5.33, 3.0], [8.63, 9.84, 8.02], [5.89, 9.51, 10.62], [6.69, 1.91, 9.02], [8.05, 5.71, 2.85]], "O": [[1.33, 3.2, 6.99], [6.26, 5.01, 6.39], [3.1, 8.93, 6.42], [9.41, 8.87, 3.69], [10.31, 0.25, 6.91], [2.59, 2.81, 9.12], [6.85, 9.22, 3.71], [4.91, 9.7, 8.64], [0.94, 8.27, 7.57], [0.73, 7.53, 0.7], [9.43, 8.47, 6.7], [1.17, 4.69, 10.24], [10.14, 5.69, 5.82], [4.87, 1.53, 2.99], [7.0, 8.91, 6.86], [4.67, 4.52, 10.12], [9.27, 4.54, 0.04], [3.55, 4.76, 6.89], [3.97, 9.81, 3.77], [1.53, 4.03, 1.82], [7.06, 6.3, 10.49], [8.33, 2.86, 6.38], [7.4, 4.16, 4.13], [2.53, 1.06, 6.1], [7.56, 9.38, 1.19], [7.75, 1.72, 2.51], [9.92, 9.87, 9.61], [7.7, 0.73, 7.9], [2.15, 3.86, 4.22], [7.12, 3.88, 8.93], [4.66, 2.68, 5.33], [4.77, 1.84, 8.2], [10.04, 9.91, 1.44], [4.65, 7.16, 7.39], [3.68, 7.34, 2.85], [2.23, 1.22, 3.27], [1.03, 6.45, 2.99], [2.06, 10.76, 8.48], [10.69, 2.04, 9.34], [9.65, 4.39, 2.46], [1.22, 5.67, 7.65], [9.32, 6.98, 1.72], [5.21, 9.99, 1.78], [3.11, 5.89, 0.94], [9.85, 4.52, 8.25], [5.09, 7.74, 4.97], [8.04, 6.57, 4.65], [2.07, 9.24, 2.16], [8.2, 10.76, 5.0], [8.17, 6.16, 7.58], [10.13, 0.96, 3.67], [4.36, 4.12, 1.97], [2.82, 7.49, 9.52], [3.67, 1.88, 0.57], [9.63, 6.93, 9.56], [6.34, 6.71, 2.47], [7.56, 8.92, 9.5], [10.61, 3.16, 4.89], [3.64, 9.83, 0.02], [5.0, 7.74, 0.67], [10.31, 2.11, 1.39], [4.66, 5.07, 4.14], [1.04, 9.11, 4.65], [1.7, 0.5, 0.4], [2.56, 6.4, 5.27], [5.14, 10.7, 5.98], [5.78, 0.68, 10.31], [6.96, 4.24, 1.63], [8.16, 1.97, 10.56]], "Ta": [[0.63, 3.61, 8.76], [4.79, 5.87, 5.88], [5.4, 8.41, 2.83], [8.19, 5.32, 9.34], [5.14, 9.12, 6.91], [8.53, 2.95, 1.29]], "Zr": [[3.53, 0.71, 9.59]]}}, "density": {"method": "The volume that VASP's r²SCAN+rVV10 gave after the learned potential's quench.", "known_error": "It was 4% from the measured density (root mean square) in 45 oxide glasses and dense films.", "g_per_cm3": 9.16}, "thermal_conductivity": {"method": "Calculated by the harmonic theory of Allen and Feldman, in r²SCAN+rVV10 without spin, by our plane-wave PAW DFT code. That relaxed the cell's atoms again at its volume, to 0.003 eV/Å, and found its force constants by perturbation theory, at 500 eV and Γ. They were interpolated to 4×4×4 wavevectors, with the long-ranged forces of the Born charges. A mode's diffusivity sums its couplings to the others by the heat flux, and we gave that sum's delta function a Gaussian's standard deviation of 1.1 meV, which is four spacings of the lower half of the modes. The modes have Bose–Einstein statistics, and the structure is frozen at every temperature. Anharmonicity, the long free paths of sound waves, any electrons' heat and a film's interfaces are left out.", "known_error": "It usually reads low, and it failed its check on films. For about 55 bulk oxide glasses at room temperature, it gave a median 0.8 of the measured value, and 0.65 to 1.1 for eight in ten. About a quarter of those were measured as diffusivities, which we multiplied by our own heat capacities. For 19 oxide and nitride films the median was 0.8 too, but that range was 0.5 to 1.6, and it predicted the changes between one laboratory's films no better than assuming none. In–Zn and In–Ga–Zn oxides read 0.45 to 0.75, and no oxide of Hf or Zr could be checked. Other temperatures are nearly unchecked, and the cold values can be much lower still, as Si₃N₄'s was at 100 K.", "at_300_k_w_per_m_k": 0.825, "along_x_y_and_z_at_300_k_w_per_m_k": [0.827, 0.811, 0.836], "by_temperature_w_per_m_k": {"100 K": 0.402, "150 K": 0.556, "200 K": 0.674, "250 K": 0.762, "300 K": 0.825, "400 K": 0.905, "500 K": 0.95, "600 K": 0.977}}, "dielectric_response": {"method": "Perturbation theory in r²SCAN+rVV10 by our DFT code, on a shifted 2×2×2 mesh, with the ions' part from the harmonic modes at Γ. One soft mode can dominate that part in a cell.", "known_error": "These weren't themselves checked against measurements. In 356 oxide cells both constants were a median 2% above those of a method in VASP, whose static constant erred by about 25% against measured oxides. That one was 1.6 to 1.8 times too high for five of nine films with much La or Zr, and only 0.4 to 0.6 of the four highest measured constants, those of Nb₂O₅, SrTa₂O₆, LaLuO₃ and a bismuth borate.", "electronic_dielectric_constant": 4.45, "static_dielectric_constant": 21.8, "mean_born_charges_e": {"Hf": 5.07, "O": -2.49, "Ta": 5.82, "Zr": 5.23}}, "run_times": ["r²SCAN+rVV10 relaxation, perturbation theory with a field and Allen–Feldman sums in our DFT code (102 atoms): 844 s on 16 vCPUs (AMD EPYC)."]}